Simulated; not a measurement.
{"formula": "Na2O2", "space_group": "P-62m", "property": "relaxed structure and ground state", "method": {"name": "PBE+D3", "program": "dft", "in_general": "The crystal is relaxed with density functional theory in a plane-wave PAW code, using PBE+D3, with spin. That is PBE, a GGA functional, with the D3(BJ) correction for dispersion forces. DFT starts from a learned potential's guess (PET-MAD or PET-OMat) where that lies near the starting structure, and from the starting structure too where the guess goes far. A few collinear magnetic orders are tried wherever a moment survives, and the relaxation keeps the starting symmetry unless such an order lowers it. All this is at 0 K, for perfectly ordered crystals, without zero-point energy, spin–orbit coupling or a Hubbard U."}, "notes": ["Its formula, as written here, counts as 2 formula units."], "values": {"volume_Å3_per_atom": 12.21, "density_g_per_cm3": 2.65, "formation_energy_eV_per_atom": -1.163, "band_gap_eV": 1.9, "least_direct_gap_eV": 2.35, "magnetic_order": "none"}, "structure": {"cell": {"a": 6.179, "c": 4.432}, "sites": [["Na", "3f", 0.2988, 0, 0], ["Na", "3g", 0.6327, 0, 0.5], ["O", "2e", 0, 0, 0.3281], ["O", "4h", "1/3", "2/3", 0.1742]], "relaxed_in": "PBE+D3", "starting_structure": "a measured one from the Crystallography Open Database", "before_relaxation": {"space_group": "P-62m", "cell": {"a": 6.22, "c": 4.47}, "sites": [["Na", "3f", 0.276, 0, 0], ["Na", "3g", 0.634, 0, 0.5], ["O", "2e", 0, 0, 0.333], ["O", "4h", "1/3", "2/3", 0.167]]}}, "measured": ["Measured at an unlisted temperature: a = 6.220 Å and c = 4.470 Å (Tallman et al., Journal of the American Chemical Society 79, 2979, 1957; COD 4124685). The relaxed volume is 2.1% smaller. In the measured cell, the relaxed fractional coordinates put every atom within 0.15 Å of its measured place. One O atom's nearest O in the measured crystal lies at 1.49 Å, and in the relaxed one those two lie 1.54 Å apart. Either the calculation or the measurement may be at fault, since published coordinates are often much less sure than the cell."], "notes_on_the_results": {"notes": ["Relaxed Na₂O₂ (its formula unit is taken as NaO): space group P-62m, 12 atoms in the primitive cell, 12.21 Å³ per atom, 2.65 g/cm³", "Neighbours: Na1 has 6 O (4 at 2.31 and 2 at 2.35 Å). Na2 has 6 O (2 at 2.39 and 4 at 2.44 Å). O1 has 1 O at 1.52 Å and 6 Na (3 at 2.35 and 3 at 2.39 Å). O2 has 1 O at 1.54 Å and 6 Na (3 at 2.31 and 3 at 2.44 Å). The shortest Na–Na distance is 3.03 Å.", "DFT ends in this structure both from the starting structure and from a learned potential's guess.", "Formation energy: −1.163 eV per atom, from bcc Na (space group Im-3m) and O₂ molecules.", "Magnetism: no moments survive from a start with parallel spins.", "Band gap (PBE+D3): 1.90 eV, indirect, from Γ to A. The least direct gap is 2.35 eV, at A."]}, "run_times": {"this_calculation": ["PBE+D3 single point, 3 runs (12 atoms): from 8 s (80 k-points, spin-polarised) to 10 s (324 k-points) on 4 vCPUs (Intel Xeon), summing to 26 s.", "PBE+D3 relaxation, 2 runs (12 atoms, 80 k-points): 5 s (6 steps) and 5 s (5 steps) on 4 vCPUs (AMD EPYC).", "PBE+D3 single point with band energies, 2 runs (12 atoms, 80 k-points): 7 s (bands at 6 k-points) and 11 s (bands at 69 k-points) on 4 vCPUs (Intel Xeon).", "s-dftd3, D3 dispersion energies at several volumes (12 atoms): 1 s on 4 vCPUs (AMD EPYC).", "Together these used 3.7 vCPU-minutes."]}}